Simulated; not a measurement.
{"formula": "Sr2Pd6SnB", "space_group": "R-3m", "property": "optical response and colour of a metal", "method": {"name": "r²SCAN", "program": "dft", "known_error": "In our tests on 21 metals, its reflectance near 633 nm missed the measured one by 4 percentage points in the median, but by 19 to 28 in copper, TiN and AuAl₂, and in an earlier test by 38 in VN."}, "notes": ["The spectrum is that of independent particles, without local fields or spin–orbit coupling. The free electrons' damping isn't calculated, but taken as 0.1 eV. The transitions between bands are smeared by 0.1 eV, and their lifetimes, which would smooth peaks and dips, are left out.", "A reflectance is a flat surface's at normal incidence, and the colour is that of its mirror reflection in daylight. They and ε are means over polarisations. The film is free-standing and has that mean ε, and the sunlight is AM1.5G. The sphere is far smaller than the wavelength, and a value for a range is a mean over photon energy. The dip is the lowest clear local minimum from 390 to 750 nm, and its place is only rough.", "The lowest plasmon is taken as the first energy at which ε₁ rises through zero with an ε₂ under 2, or under 5 if that zero is sharp. The strongest peak of energy loss can lie far higher. Over 8 eV ε₁ often grazes zero, so the plasmon can be many eV wide, and another zero could have counted. Its energy hasn't been tested against measurement."], "structure": {"cell": {"a": 5.911, "c": 19.389}, "sites": [["Sr", "6c", 0, 0, 0.2749], ["Pd", "18h", 0.1595, 0.8405, 0.1097], ["Sn", "3a", 0, 0, 0], ["B", "3b", 0, 0, 0.5]], "relaxed_in": "r²SCAN", "starting_structure": "a calculated one from the Alexandria database"}, "values": {"unscreened_plasma_energy_of_free_electrons_eV": 3.46, "least_unscreened_plasma_energy_over_polarisations_eV": 3.21, "polarisation_of_plasmon_and_onset": "along c", "lowest_plasmon_eV": 10.83, "interband_onset_eV": null, "reflectance_percent": {"450 nm": 45, "550 nm": 57, "633 nm": 51, "650 nm": 50}, "permittivity_at_633_nm": {"ε1": -0.01, "ε2": 17}, "dip_in_reflectance": {"wavelength_nm": 720, "reflectance_percent": 44}, "interband_ε2": {"0.5 eV": 64, "0.75 eV": 50, "1 eV": 29, "1.25 eV": 15, "1.5 eV": 13, "2 eV": 17, "3 eV": 8.2, "5 eV": 4.6}, "plasmonic_quality_−ε1/ε2_at_633_nm": 0.0, "colour_CIELAB": {"L*": 79, "a*": -6, "b*": 8, "C*": 11}, "sunlight_absorbed_by_an_opaque_piece_percent": 43, "daylight_through_a_10_nm_film_percent": 30, "width_of_hyperbolic_range_eV": 0.0, "absorption_of_a_small_sphere_in_water_um2_per_um3": {"400 to 700 nm": 25, "700 to 1350 nm": 8.6}, "mean_interband_ε2_from_800_to_2500_nm": 32}, "ground_state": {"method": "r²SCAN", "program": "dft", "energy_above_hull_meV_per_atom": 11, "magnetic_order": "none"}, "notes_on_the_results": {"notes": ["The free electrons' plasma energy is 3.46 eV (3.2 across c and 3.9 along c). The plasmon is given for light polarised along c, where the crystal conducts best. That polarisation's ε₁ first rises through zero at 1.55 eV, but with an ε₂ of 9.4 that is too damped to count as a plasmon. The lowest zero that is sharp, or has little loss, is the plasmon at 10.83 eV.", "Up to 8 eV, the mean ε₂ of the transitions between bands has a local peak of 17 at 2.0 eV. For light polarised along c, the ε₂ of the transitions between bands is already over 1 at 0.3 eV, the lowest energy that is looked at, so no onset is given. A clear window, in which it stays under 1 just above the plasmon, is looked for only where the plasmon lies under 5 eV.", "At 633 nm, by axis, ε is −2.1 + 18i across c and 4.2 + 16i along c. Depending on the polarisation, it reflects 54% across c and 46% along c, a contrast of 8 points.", "Between 0.5 and 5 eV, a small sphere of it in water absorbs with its most prominent peak at 1.64 eV, where its cross-section for each volume is 14 μm² per μm³ and ε is −2.5 + 13i for the polarisation that absorbs most. By 5 eV that cross-section has risen further, to 71. The sphere's plasmon needs ε₁ near −3.5 and a small ε₂.", "From 3.92 eV to 5.31 eV, ε₁ is negative for one polarisation and positive for another, and that is the widest of several such stretches. But to count as hyperbolic it has to be larger in size than ε₂ in both, and no such range is 0.05 eV wide. Within that stretch it comes nearest at 4.32 eV, where ε is 1.1 + 4.3i across c and −1.0 + 5.7i along c."]}, "run_times": {"this_property": ["r²SCAN single point with independent-particle optics (10 atoms, 320 k-points, 171 bands, k·p interpolation between the k-points): 1.9 min on 4 vCPUs (AMD EPYC)."]}}